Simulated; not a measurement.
{"formula": "Ag5MnSe5", "space_group": "C2/m", "property": "band gap", "method": {"name": "HSE06, without phonons or spin–orbit coupling", "program": "dft", "known_error": "In our tests HSE06 left no gap in two magnets that are measured to have one of about 1 eV or more."}, "notes": ["The calculation keeps the crystal's symmetry, so it could miss a gap that needs orbitals or charges to order, or atoms to pair.", "The remaining notes are on the crystal's structure and ground state.", "r²SCAN can give a metal moments that are too large, or that the real one lacks, and can choose the wrong order."], "structure": {"cell": {"a": 12.353, "b": 5.321, "c": 7.586, "beta": 107.92}, "sites": [["Ag", "2a", 0, 0, 0], ["Ag", "4i", 0.3381, 0, 0.6803], ["Ag", "4i", 0.3476, 0, 0.1547], ["Mn", "2c", 0, 0, 0.5], ["Se", "2d", 0, 0.5, 0.5], ["Se", "4i", 0.1446, 0, 0.3248], ["Se", "4i", 0.1672, 0, 0.8321]], "relaxed_in": "r²SCAN", "starting_structure": "a calculated one from the Alexandria database"}, "values": {"band_gap_eV": 0.0}, "ground_state": {"method": "r²SCAN", "program": "dft", "energy_above_hull_meV_per_atom": 59, "band_gap_eV": 0.0, "magnetic_order": "antiferromagnetic"}, "run_times": {"this_property": ["HSE06 single point with band energies, 2 runs (22 atoms, 36 k-points, bands at 10 k-points, spin-polarised): 3.2 to 4.3 min each on 32 vCPUs (Intel Xeon).", "PBEsol+U single point, 2 runs (22 atoms, 9 k-points, spin-polarised): 19 to 35 s each on 4 vCPUs (Intel Xeon).", "PBEsol+U search for the lowest filling of the orbitals (22 atoms, 9 k-points, spin-polarised, light settings): 74 s on 4 vCPUs (Intel Xeon).", "Together these used 4.2 vCPU-hours."]}}